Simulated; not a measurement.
{"formula": "VOF3", "space_group": "P2_1/c", "property": "point defect", "of": {"defect": "S on F's site", "site": ["F", "4e", 0.1537, 0.6365, 0.0458]}, "method": {"name": "HSE06 supercell at one k-point, with the atoms held where r²SCAN+rVV10 left them after a search in PBEsol, and corrected for its size", "program": "VASP 6.6.1, with our DFT code for the band gap and the permittivities, and pydefect 0.10.1 for the correction", "known_error": "Only two deep acceptors' levels were checked, which were 0.06 and 0.13 eV deeper than measured."}, "notes": ["Charges from +3 to −1 were calculated, in a supercell of 80 atoms whose images lie 10.7 Å apart. There, at one mean-value k-point, away from Γ, VASP relaxed 21 defect structures with PBEsol, and then, with r²SCAN+rVV10, the best at each charge that the defect held. A relaxation stops, often at its first step in the second functional, once it is predicted to gain under 4 meV more in the first or 8 meV in the second, and that gain is counted. One that runs out of steps may have up to 50 meV left. The size correction (after Kumagai and Oba) uses a static permittivity of 3.7 to 6.4 by axis. Of three sites it is on the one that is lowest at a charge of −1, by 0.13 and 0.43 eV in PBEsol. Its other charges were started only there, and on another site its levels may differ.", "In such a compound of V, HSE06's gap may be too wide as well as too narrow, and the levels' depths err with it.", "The remaining notes are on the crystal's structure and ground state.", "In our tests on thirteen oxides of pentavalent V, the gap in r²SCAN was from 13% narrower than the measured one to 30% wider, and more often wider."], "caution": "Some of these results are doubtful; see the notes after them.", "values": {"host_band_gap_eV": 5.4, "stable_charges": null, "transition_levels": [{"charges": "+3/+2", "above_valence_band_eV": 2.39, "below_conduction_band_eV": 3.01}, {"charges": "+2/0", "above_valence_band_eV": null, "below_conduction_band_eV": null}]}, "structure": {"cell": {"a": 5.483, "b": 4.991, "c": 9.255, "beta": 91.19}, "sites": [["V", "4e", 0.1746, 0.0836, 0.3758], ["O", "4e", 0.3029, 0.1664, 0.9406], ["F", "4e", 0.0478, 0.2066, 0.2102], ["F", "4e", 0.1537, 0.6365, 0.0458], ["F", "4e", 0.4105, 0.6105, 0.8146]], "relaxed_in": "r²SCAN+rVV10", "starting_structure": "a measured one from the Crystallography Open Database"}, "ground_state": {"method": "r²SCAN+rVV10", "program": "our DFT code", "energy_above_hull_meV_per_atom": 0, "magnetic_order": "none"}, "notes_on_the_results": {"notes": ["VASP then ran HSE06 on five of the defect's structures and on the perfect cell, with the atoms held. Those are the states that were stable in r²SCAN or might become so, and the hybrid hasn't tested any other charge. The valence-band top is the perfect cell's highest level, moved by r²SCAN's step from its k-point to the true top, and the gap of 5.4 eV is HSE06's by our DFT code.", "The study in r²SCAN has these doubts. The closed shell at a charge of +1 came out unstable beside a stable open one, from whose structure it wasn't started. So a lower form or spin of it may have been missed, and its energy and levels aren't settled. That charge may be the lowest in mid-gap, so the energy there isn't settled. The hybrid ran only on its structures, so a level beside a charge of +1 isn't settled here either.", "As the Fermi level rises through the gap, the defect's charge seems to go from +3 to +2, then 0. (+3/+2) lies 2.39 eV above the valence-band top and 3.01 eV below the conduction-band bottom. (+2/0) isn't settled, and came out 3.95 eV above the valence-band top and 1.45 eV below the conduction-band bottom. It takes more than one electron at once (negative U), and there the charge +1 lies 1.05 eV higher. No negative state was found to be stable in the gap (though the crossing (0/−1) lies only 0.20 eV inside the conduction band).", "Counting from the valence-band top, the study from r²SCAN+rVV10's energies, in the same gap, has (+3/+2) at 2.15 eV; (+2/0) at 3.58 eV; (0/−1) at 4.95 eV. Not all of that study's levels are settled.", "At a charge of 0, with one unpaired electron and 89% of the atoms' spin on one V, it has 1 O at 1.58 Å, where F had 2 V at 1.92 to 1.97 Å and 1 F at 2.31 Å (of which 2 V are now 2.39 to 2.57 Å away and 1 F is now 2.81 Å away), and lies 0.9 Å off the site, and one O atom has moved 0.7 Å towards the defect's site. At a charge of +2, with one unpaired electron and 68% of the atoms' spin on two V, it has 2 O at 1.49 Å, where F had 2 V at 1.92 to 1.97 Å and 1 F at 2.31 Å (of which 2 V are now 2.91 to 3.76 Å away and 1 F is now 3.24 Å away), and lies 1.7 Å off the site. At a charge of +3, with two unpaired electrons and 93% of the atoms' spin on two V, it has 2 O at 1.44 Å, where F had 2 V at 1.92 to 1.97 Å and 1 F at 2.31 Å (of which 2 V are now 3.54 to 4.10 Å away and 1 F is now 3.59 Å away), and lies 2.1 Å off the site, and one F atom has moved 0.7 Å towards the defect's site.", "At a charge of +3, HSE06 leaves a force of 2.4 eV/Å, net of any in the perfect cell, on an atom, so that state might gain up to some tenths of an eV by relaxing.", "No charge more positive than +3 was calculated, though it may reach one, so a level may be missing. Each charge's spin was chosen at a k-point that splits degenerate levels, and in PBEsol unless another came close there, so a higher one may be the true one. At a charge of +3 it has moved so far that it is really an interstitial beside a vacancy. Only the nearest neighbours are listed, so longer bonds may be left out."]}, "run_times": {"this_property": ["Our DFT code, r²SCAN single point (20 atoms, 36 k-points): 10 s on 4 vCPUs (AMD EPYC).", "Our DFT code, r²SCAN single point (20 atoms, 150 k-points): 8 s on 16 vCPUs (AMD EPYC).", "Our DFT code, r²SCAN single point with band energies, 2 runs (20 atoms, 36 k-points): 7 s (bands at 46 k-points) and 9 s (bands at 93 k-points) on 16 vCPUs (AMD EPYC).", "Our DFT code, r²SCAN single point with band energies (20 atoms, 72 k-points, bands at 4 k-points): 16 s on 4 vCPUs (AMD EPYC).", "Our DFT code, HSE06 single point with band energies (20 atoms, 24 k-points, bands at 5 k-points): 71 s on 16 vCPUs (AMD EPYC).", "Our DFT code, r²SCAN DFPT Γ-point phonons, permittivity and Born charges with their ground state (20 atoms, 36 k-points, further k-points of its own for the field's response): 46 s on 16 vCPUs (AMD EPYC).", "pydefect, finite-size charge corrections, 27 runs: 2 to 3 s each on 4 vCPUs (AMD EPYC), summing to 67 s.", "Its runs, timed or not, include those on the perfect crystal, and the semilocal search for the defect's structures."]}}